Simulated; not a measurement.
{"material": "amorphous SiO₂/largely crystalline HfO₂ with an oxide layer of 75% Al and 25% Ba", "family": "dipole layers between amorphous silica and largely crystalline hafnia", "design": {"dopant": "Ba", "codopant": "Al", "share": 75}, "added_cations_1e14_per_cm2": {"Al": 5.44, "Ba": 1.81}, "method": "Learned potentials made this structure. NEP89 quenched the two films, and PET-MAD relaxed them, and then, with every mass set to 25 u, melted the middle of the stack at 5000 K, held it at 3200 K for 4.5 ps, cooled it to 1400 K in 9 ps and then to 100 K, and relaxed it. r²SCAN at 500 eV (PAW, Γ point, dipole correction) then relaxed it for up to 12 steps, towards 0.12 eV/Å. Atoms tagged 0 stayed where the potentials put them, and those tagged 2 moved as one body. The undoped stacks' and crystalline oxides' values were calculated beforehand in the DFT code, with the same PAW files. A threshold shift is the vacuum step of a blank, which is the same stack with a layer of HfO₂, less this stack's.", "check_against_measurements": "This method missed its check: for six elements, differences between mean shifts were 0.32 V off, where 0.25 was allowed and predicting no change gives 0.44. That supports a large change's direction, and not its size. The other quantities are unchecked. Measured with Al alone, in other stacks: +40 mV for each 10¹⁴/cm² (Suarez-Segovia et al., IEEE Electron Device Letters), and +0.12 V for 0.56 nm of its oxide (Zheng et al., IEEE Transactions on Electron Devices, 2022). No measured shift was compared for Ba.", "limits": "There is no silicon channel, gate metal or fixed charge, and the layer was put at the interface by hand. The potentials have no explicit long-range electrostatics. PET-MAD's energies favour large dipoles more than r²SCAN's do, so it probably exaggerates differences between layers. The slab's free faces can set its gap. The melt's height is fixed by an assumed volume for each oxide, which the added thickness mostly repeats.", "note": "This is one small glass. Its step scatters from glass to glass by 0.6 to 1.2 V, depending on the layer, so only the mean of many is a prediction. A state's shares are as the DFT code divides it among the atoms, and another division would give other shares.", "zero_of_the_shifts": "The blank only adds HfO₂ to HfO₂, which should shift nothing, yet its vacuum step lies 0.26 ± 0.05 V from that of the stack with no layer, for an unknown cause. So the zero of these shifts is unsure by about that much, and those from the blank were mostly more negative than the measured ones.", "threshold_shift_of_all_cells_V": {"mean": -0.43, "standard_error": 0.08, "cells": 127, "mean_from_the_stack_with_no_layer": -0.165}, "r2SCAN": {"vacuum_step_hafnia_less_silica_eV": -0.037, "slab_gap_eV": 3.687, "highest_filled_state_shares": {"Si": 0.0, "O": 0.95, "Hf": 0.05, "Ba": 0.0, "Al": 0.0}, "lowest_empty_state_shares": {"Si": 0.06, "O": 0.62, "Hf": 0.13, "Ba": 0.13, "Al": 0.06}, "threshold_shift_V": -1.895, "largest_force_left_eV_per_angstrom": 0.097, "dopants": {"Al": {"effective_coordination_number": 3.97, "oxygen_bond_angstrom": 1.797, "share_of_its_oxygens_on_Si": 0.37, "share_of_its_oxygens_on_Hf": 0.63}, "Ba": {"effective_coordination_number": 4.93, "oxygen_bond_angstrom": 2.702, "share_of_its_oxygens_on_Si": 0.3, "share_of_its_oxygens_on_Hf": 0.6}}, "Si_O_Si_bridges": 44, "oxygens_on_one_Si": 8, "O_O_bonds": 0}, "structure_from_the_learned_potentials": {"cell_angstrom": [10.5, 10.5, 29.0], "elements": "Si O O O O Si Si O O O Si O Si O O Si Si O Si Si O O O O O O O Si O O Si O O O O O O O Si O Si Si O O Si O Si O O O O Si O O O O Si O O O Si O O Si O O Si O O Si Si Si O Hf Hf O O O O O O O O Hf O Hf O O O O O Hf O Hf O Hf O O O O O Hf Hf O O Hf Hf O O O O O Hf Hf O O O O Hf Hf O O O O Hf Hf O O O O Hf Hf O O Hf Hf O Hf Hf O O O Hf O O Ba O O Al Al O O Al O O Ba Al O Al O O Al O", "tags": "0000010110110111001010101011001011000011011001010110110111100001101001002212221211111122212121211221211122121112221111221221121112222221122122111111111111111111111", "positions_angstrom": [[2.89, 8.423, 5.904], [7.888, 6.806, 6.252], [8.286, 2.009, 7.231], [9.665, 8.575, 5.756], [4.387, 8.602, 5.329], [9.094, 1.985, 12.257], [6.776, 9.222, 8.786], [4.169, 3.395, 9.934], [0.645, 4.354, 13.131], [8.072, 8.752, 7.922], [2.223, 9.487, 14.236], [10.436, 5.367, 10.646], [1.938, 3.24, 6.971], [7.274, 0.006, 9.639], [8.423, 6.04, 13.022], [8.959, 5.704, 10.061], [1.843, 8.073, 8.445], [3.144, 2.26, 6.492], [8.313, 7.502, 12.22], [1.388, 6.0, 6.446], [6.088, 2.057, 10.684], [4.971, 0.527, 5.739], [1.948, 9.281, 12.54], [1.742, 9.541, 5.547], [7.893, 4.7, 10.827], [8.966, 5.626, 8.44], [8.595, 7.182, 10.629], [7.708, 4.643, 12.455], [0.643, 9.047, 7.904], [0.4, 2.81, 6.667], [0.336, 1.29, 10.253], [2.182, 4.626, 6.208], [4.105, 7.912, 11.701], [3.138, 8.238, 14.561], [7.006, 9.18, 5.494], [5.868, 2.868, 6.183], [1.496, 6.551, 7.977], [10.315, 5.756, 6.148], [2.48, 7.99, 11.59], [6.049, 8.226, 9.859], [8.16, 8.385, 6.327], [6.721, 0.622, 11.028], [7.889, 0.921, 12.088], [10.125, 0.452, 6.276], [8.85, 5.644, 6.817], [1.901, 1.815, 10.44], [0.329, 9.528, 6.366], [2.09, 8.222, 10.033], [4.987, 1.571, 8.243], [8.61, 3.341, 13.026], [1.758, 6.64, 12.141], [9.874, 1.693, 7.248], [0.105, 10.43, 11.033], [5.303, 7.713, 16.383], [2.157, 7.042, 5.469], [5.605, 10.115, 11.64], [5.593, 8.493, 11.398], [2.26, 4.349, 11.13], [9.317, 8.624, 12.704], [5.635, 9.435, 7.659], [4.702, 1.822, 6.65], [6.578, 3.609, 8.545], [3.113, 8.473, 7.521], [1.019, 5.187, 11.824], [9.833, 2.427, 10.902], [1.97, 3.516, 8.556], [2.56, 3.237, 9.995], [10.328, 1.296, 8.733], [8.047, 4.34, 6.353], [5.487, 2.683, 9.325], [7.188, 3.207, 7.075], [5.518, 9.542, 6.045], [3.588, 2.165, 21.844], [0.087, 0.694, 23.237], [8.886, 7.062, 18.599], [7.083, 2.164, 21.848], [5.332, 4.652, 23.613], [5.338, 7.093, 23.664], [5.451, 8.665, 20.02], [5.339, 9.901, 23.61], [8.05, 0.263, 17.342], [2.221, 6.692, 16.627], [10.072, 1.246, 15.91], [3.707, 9.721, 19.448], [8.979, 0.753, 19.657], [0.037, 4.332, 19.47], [0.084, 4.692, 21.656], [0.082, 7.416, 21.851], [0.093, 9.943, 21.652], [8.824, 8.538, 19.997], [1.84, 9.898, 23.608], [5.476, 7.153, 18.493], [3.585, 4.693, 21.658], [1.485, 7.917, 18.126], [0.085, 2.167, 21.85], [0.486, 0.371, 19.64], [2.918, 0.341, 14.792], [3.586, 7.413, 21.854], [8.833, 4.652, 23.612], [8.772, 3.55, 20.082], [7.09, 7.412, 21.845], [0.035, 2.97, 14.71], [6.972, 4.393, 19.341], [1.743, 9.024, 19.941], [1.84, 1.84, 23.66], [3.588, 0.694, 23.235], [3.425, 2.882, 19.091], [8.832, 7.096, 23.671], [3.099, 9.683, 17.46], [7.117, 6.399, 19.541], [3.509, 7.62, 18.781], [3.592, 9.938, 21.653], [7.086, 5.946, 23.24], [8.834, 3.282, 22.139], [5.247, 3.364, 19.924], [8.811, 5.063, 18.165], [1.768, 3.508, 20.117], [0.38, 9.868, 17.94], [7.085, 0.696, 23.239], [8.835, 8.532, 22.136], [7.961, 8.987, 15.342], [1.833, 4.648, 23.612], [8.84, 9.905, 23.604], [0.373, 6.448, 19.086], [8.98, 2.15, 17.402], [1.835, 8.529, 22.136], [5.7, 5.266, 17.895], [1.687, 3.657, 15.477], [9.114, 3.59, 15.867], [5.333, 1.845, 23.666], [5.335, 3.284, 22.138], [5.339, 8.53, 22.137], [1.829, 7.091, 23.666], [7.086, 9.942, 21.655], [0.081, 5.944, 23.242], [7.435, 10.002, 19.485], [2.499, 1.016, 19.475], [1.836, 3.282, 22.136], [3.583, 5.944, 23.244], [7.003, 2.756, 17.714], [8.834, 1.845, 23.666], [7.087, 4.69, 21.657], [9.604, 9.695, 16.177], [5.544, 0.098, 16.254], [0.592, 9.536, 14.534], [7.023, 5.226, 15.675], [4.136, 1.908, 17.276], [3.95, 5.402, 15.303], [5.867, 1.389, 17.541], [2.572, 4.89, 16.383], [9.93, 7.821, 17.028], [0.105, 2.512, 18.467], [3.74, 0.383, 16.367], [2.782, 4.304, 17.965], [7.126, 8.432, 17.945], [3.832, 3.845, 13.341], [3.736, 7.124, 15.721], [6.271, 4.482, 13.11], [6.552, 9.121, 16.337], [10.17, 1.276, 13.264], [5.618, 0.447, 19.018], [10.498, 9.908, 12.723], [6.714, 7.862, 12.373]]}, "structure_after_r2SCAN": {"cell_angstrom": [10.5, 10.5, 29.0], "elements": "Si O O O O Si Si O O O Si O Si O O Si Si O Si Si O O O O O O O Si O O Si O O O O O O O Si O Si Si O O Si O Si O O O O Si O O O O Si O O O Si O O Si O O Si O O Si Si Si O Hf Hf O O O O O O O O Hf O Hf O O O O O Hf O Hf O Hf O O O O O Hf Hf O O Hf Hf O O O O O Hf Hf O O O O Hf Hf O O O O Hf Hf O O O O Hf Hf O O Hf Hf O Hf Hf O O O Hf O O Ba O O Al Al O O Al O O Ba Al O Al O O Al O", "tags": "0000010110110111001010101011001011000011011001010110110111100001101001002212221211111122212121211221211122121112221111221221121112222221122122111111111111111111111", "positions_angstrom": [[2.89, 8.423, 5.904], [7.888, 6.806, 6.252], [8.286, 2.009, 7.231], [9.665, 8.575, 5.756], [4.387, 8.602, 5.329], [9.128, 2.0, 12.284], [6.776, 9.222, 8.786], [4.184, 3.41, 9.91], [0.67, 4.379, 13.065], [8.072, 8.752, 7.922], [2.448, 9.628, 14.123], [10.508, 5.426, 10.602], [1.938, 3.24, 6.971], [7.269, 0.018, 9.624], [8.502, 6.06, 12.976], [9.016, 5.74, 10.052], [1.843, 8.073, 8.445], [3.144, 2.26, 6.492], [8.412, 7.534, 12.204], [1.388, 6.0, 6.446], [6.09, 2.057, 10.685], [4.971, 0.527, 5.739], [2.108, 9.358, 12.454], [1.742, 9.541, 5.547], [7.967, 4.715, 10.791], [8.966, 5.626, 8.44], [8.646, 7.219, 10.602], [7.773, 4.669, 12.412], [0.643, 9.047, 7.904], [0.4, 2.81, 6.667], [0.353, 1.307, 10.252], [2.182, 4.626, 6.208], [4.183, 7.874, 11.667], [3.399, 8.409, 14.442], [7.006, 9.18, 5.494], [5.868, 2.868, 6.183], [1.496, 6.551, 7.977], [10.315, 5.756, 6.148], [2.563, 8.012, 11.568], [6.086, 8.216, 9.857], [8.16, 8.385, 6.327], [6.748, 0.631, 11.028], [7.921, 0.934, 12.08], [10.125, 0.452, 6.276], [8.85, 5.644, 6.817], [1.914, 1.852, 10.449], [0.329, 9.528, 6.366], [2.134, 8.22, 10.016], [4.987, 1.571, 8.243], [8.623, 3.361, 13.015], [1.804, 6.693, 12.142], [9.874, 1.693, 7.248], [0.174, 10.433, 11.012], [5.585, 7.854, 16.219], [2.157, 7.042, 5.469], [5.632, 10.119, 11.634], [5.657, 8.494, 11.402], [2.314, 4.408, 11.099], [9.469, 8.611, 12.673], [5.635, 9.435, 7.659], [4.702, 1.822, 6.65], [6.578, 3.609, 8.545], [3.113, 8.473, 7.521], [1.076, 5.244, 11.797], [9.854, 2.429, 10.913], [1.97, 3.516, 8.556], [2.576, 3.265, 9.995], [10.328, 1.296, 8.733], [8.047, 4.34, 6.353], [5.495, 2.68, 9.326], [7.188, 3.207, 7.075], [5.518, 9.542, 6.045], [3.964, 2.378, 21.678], [0.463, 0.907, 23.071], [9.209, 7.231, 18.444], [7.459, 2.377, 21.682], [5.708, 4.865, 23.447], [5.714, 7.306, 23.498], [5.827, 8.858, 19.846], [5.715, 10.114, 23.444], [8.285, 0.419, 17.24], [2.511, 6.864, 16.499], [10.377, 1.378, 15.912], [4.06, 9.915, 19.295], [9.307, 0.978, 19.424], [0.434, 4.53, 19.322], [0.46, 4.905, 21.49], [0.458, 7.629, 21.685], [0.468, 10.156, 21.486], [9.158, 8.743, 19.814], [2.216, 10.111, 23.441], [5.794, 7.319, 18.337], [3.961, 4.906, 21.492], [1.811, 8.13, 18.001], [0.461, 2.38, 21.684], [0.848, 0.598, 19.491], [3.15, 0.509, 14.628], [3.962, 7.626, 21.688], [9.209, 4.865, 23.446], [9.148, 3.724, 19.896], [7.466, 7.624, 21.679], [0.276, 3.039, 14.698], [7.332, 4.593, 19.223], [2.1, 9.237, 19.789], [2.216, 2.053, 23.494], [3.964, 0.907, 23.069], [3.79, 3.071, 18.924], [9.207, 7.309, 23.505], [3.386, 9.868, 17.304], [7.443, 6.591, 19.4], [3.845, 7.818, 18.631], [3.968, 10.151, 21.487], [7.462, 6.159, 23.074], [9.21, 3.495, 21.973], [5.613, 3.551, 19.771], [9.127, 5.251, 18.015], [2.154, 3.715, 19.96], [0.687, 10.045, 17.828], [7.46, 0.909, 23.073], [9.211, 8.745, 21.97], [8.241, 9.209, 15.171], [2.209, 4.861, 23.446], [9.215, 10.118, 23.438], [0.703, 6.635, 18.937], [9.291, 2.258, 17.444], [2.211, 8.742, 21.97], [6.011, 5.434, 17.775], [1.955, 3.816, 15.347], [9.422, 3.711, 15.843], [5.709, 2.058, 23.5], [5.71, 3.497, 21.972], [5.714, 8.743, 21.971], [2.205, 7.304, 23.5], [7.462, 10.155, 21.489], [0.457, 6.157, 23.076], [7.744, 10.162, 19.314], [2.869, 1.212, 19.308], [2.212, 3.495, 21.97], [3.958, 6.157, 23.077], [7.312, 2.914, 17.567], [9.209, 2.058, 23.5], [7.463, 4.902, 21.491], [9.859, 9.852, 16.086], [5.827, 0.232, 16.07], [0.824, 9.659, 14.459], [7.23, 5.136, 15.615], [4.483, 2.09, 17.069], [4.195, 5.548, 15.153], [6.204, 1.525, 17.352], [2.832, 5.067, 16.244], [10.243, 8.007, 16.89], [0.509, 2.659, 18.371], [4.027, 0.55, 16.204], [3.1, 4.48, 17.807], [7.436, 8.576, 17.749], [3.945, 3.835, 13.312], [4.017, 7.271, 15.571], [6.327, 4.53, 13.033], [6.82, 9.241, 16.147], [10.218, 1.283, 13.259], [5.912, 0.622, 18.842], [10.597, 9.942, 12.707], [6.816, 7.92, 12.367]]}, "run_times": ["melt and quench of 2 cells with the learned potential PET-MAD, 64 runs (163 atoms): 2,420 to 5,878 s each on 4 vCPUs (AMD EPYC, Intel Xeon).", "r²SCAN relaxation, 127 runs (163 atoms): 106 to 1,000 s each on 16 vCPUs (AMD EPYC, Intel Xeon).", "HSE06 single point, 4 runs (163 atoms): 404 to 1,352 s each on 16 vCPUs (AMD EPYC, Intel Xeon)."]}